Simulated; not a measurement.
{"formula": "Ca3Zn9Al2", "space_group": "Immm", "property": "surface energy and work function", "of": {"face": "(1 0 0)", "termination": "Ca3Zn9Al2, with Ca3Zn9Al2 at 2.15 Å beneath it as cut"}, "method": {"name": "r²SCAN on a slab", "program": "dft", "known_error": "In our r²SCAN tests, work functions were 0.2 eV too low on average and up to 0.7 (37 faces of 16 crystals), and five elements' mean surface energies within 21% of measurement; compounds' are untested."}, "notes": ["The surface stress is rough: in our test on one face of a metal, it went from 0.8 to 1.9 N/m with the mesh and the thickness.", "The cut breaks 23.6 Ca–Zn (3.03 to 3.41 Å), 10.1 Zn–Al (2.76 to 2.79 Å), 6.7 Zn–Zn (2.55 Å) and 3.4 Ca–Al (3.55 Å) bonds per nm², for the two new faces together.", "The slab is bare and stoichiometric. A learned potential (PET-OMat) chose its cut and starting positions, from which r²SCAN relaxed it. A reconstruction may have been missed, and no other thickness was tried."], "structure": {"cell": {"a": 4.305, "b": 9.193, "c": 12.926}, "sites": [["Ca", "2a", 0, 0, 0], ["Ca", "4i", 0, 0, 0.2954], ["Zn", "2d", 0.5, 0, 0.5], ["Zn", "8l", 0, 0.2821, 0.1324], ["Zn", "8l", 0, 0.3587, 0.3355], ["Al", "4h", 0, 0.1935, 0.5]], "relaxed_in": "r²SCAN", "starting_structure": "a calculated one from the Alexandria database", "slab": {"atoms": 70, "thickness_A": 10.8, "surface_cell": {"a": 9.19, "b": 12.93, "gamma": 90.0}}}, "values": {"surface_energy_J_per_m2": 1.03, "work_function_eV": 3.92, "tensile_surface_stress_averaged_over_directions_N_per_m": 1.3, "outer_atoms_move_out_from_slab_middle_A": {"Al": -0.06, "Zn": {"least": -0.21, "greatest": 0.09}, "Ca": {"least": -0.18, "greatest": 0.19}}}, "ground_state": {"method": "r²SCAN", "program": "dft", "energy_above_hull_meV_per_atom": 18, "magnetic_order": "none"}, "run_times": {"this_property": ["The learned potential PET-OMat, first guess at the structure, which DFT may not use (14 atoms): 8 s on 4 vCPUs (AMD EPYC).", "The learned potential PET-OMat, screening and relaxations of candidate slabs, 4 runs (at most 112 atoms): from 40 s (1 face) to 4.8 min (13 faces) on 16 vCPUs, summing to 7.8 min.", "r²SCAN relaxation in a fixed cell, 4 runs (cell with vacuum): from 36 s (70 atoms, 12 k-points, 5 steps) to 63 s (56 atoms, 25 k-points, 5 steps) on 16 vCPUs, summing to 3.0 min.", "r²SCAN single point, 8 runs: from 31 s (14 atoms, 819 k-points) to 65 s (28 atoms, 78 k-points, cell with vacuum) on 16 vCPUs, summing to 6.6 min.", "Together these used 4.7 vCPU-hours.", "These runs were for 4 cuts of its faces together."]}}